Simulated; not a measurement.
{"formula": "RbCdRhCl6", "space_group": "P312", "property": "band gap", "method": {"name": "HSE06, without phonons or spin–orbit coupling, but for the values that name the coupling", "program": "dft", "known_error": "In our tests on 13 compounds of Ru, Rh or Os without moments, to which it gave under 2.3 eV, HSE06's gap was always wider than the measured one, by 0.35 eV on average."}, "notes": ["If this gap lies between the filled and the empty d levels of Rh, excitations within that shell can absorb light far below it.", "HSE06's band edges were sought on its k-mesh, at points where the ground state's bands lie at or near their edges, and where its own levels pointed to a narrower gap. So a place that symmetry doesn't fix is usually taken from those bands, and is only rough.", "Coordinates of k are in the reciprocal axes of the conventional cell."], "structure": {"cell": {"a": 6.466, "c": 7.169}, "sites": [["Rb", "1a", 0, 0, 0], ["Cd", "1d", "1/3", "2/3", 0.5], ["Rh", "1f", "2/3", "1/3", 0.5], ["Cl", "6l", 0.3787, 0.0325, 0.6916]], "relaxed_in": "r²SCAN+rVV10", "starting_structure": "a calculated one from the Alexandria database"}, "values": {"band_gap_eV": 3.65, "gap_type": "indirect, but nearly direct", "valence_top_at": "M", "conduction_bottom_at": "near k = (0.65, −0.31, 0.21)", "least_direct_gap_eV": 3.68, "least_direct_gap_at": "L", "band_gap_with_spin_orbit_eV": 3.62}, "ground_state": {"method": "r²SCAN+rVV10", "program": "dft", "energy_above_hull_meV_per_atom": 37, "band_gap_eV": 2.28, "magnetic_order": "none"}, "notes_on_the_results": {"notes": ["The gap with spin–orbit coupling is HSE06's, less the 0.03 eV that the coupling takes from the gap in r²SCAN on this structure."]}, "run_times": {"this_property": ["HSE06 single point with band energies (9 atoms, 4×4×4 k-mesh, bands at 2 k-points): 46 s on 16 vCPUs (Intel Xeon).", "r²SCAN single point, 2 runs (9 atoms): 14 s (4×4×4 k-mesh) and 26 s (192 k-points) on 4 vCPUs (Intel Xeon).", "r²SCAN single point with band energies, 3 runs (9 atoms, 4×4×4 k-mesh): from 15 s (bands at 12 k-points) to 30 s (bands at 50 k-points) on 4 vCPUs (Intel Xeon), summing to 74 s.", "r²SCAN+SOC single point with band energies (9 atoms, 4×4×4 k-mesh, with a search for the band edges over many further k-points): 21 s on 16 vCPUs (AMD EPYC).", "Together these used 25 vCPU-minutes.", "Of these, the runs added for a study of the band edges with spin–orbit coupling (methods run: r²SCAN, r²SCAN+SOC) used 13 vCPU-minutes.", "A calculation may also rest on runs that weren't added for it."]}}